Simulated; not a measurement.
{"formula": "EuPd3B", "space_group": "Pm-3m", "property": "plasma frequency and Fermi velocity", "method": {"name": "r²SCAN", "program": "The DFT code and BoltzTraP2 26.3.1", "known_error": "In our tests on 28 metals, its plasma frequencies missed the measured ones by 13% in the median and were mostly too high, most of all in the magnets Fe and FeSn, at 1.7 and 2.6 times the measured."}, "notes": ["BoltzTraP2 interpolated the bands from 792 irreducible k-points. The sums over the Fermi surface are at 300 K, without spin–orbit coupling, averaged over magnetic domains. The plasma frequency is Drude's, unscreened. All electrons are taken to have one mean free path λ, which isn't calculated. Correlations that make electrons heavier are left out.", "These are the figures of the magnetic order that is given, and can change much with that order.", "The remaining notes are on the crystal's structure and ground state.", "A real form can lie above another if it is made at high pressure or temperature. DFT can also misrank two forms, as r²SCAN puts rutile above anatase, and hcp Co above bcc.", "r²SCAN puts Eu's filled 4f levels too high, which narrows the gap of a compound of divalent Eu or closes it, and its volume can be 5% too small. It also binds trivalent Eu too weakly, by about 0.6 eV for each Eu atom beyond its usual error, in our test against measurement.", "r²SCAN can choose the wrong magnetic order in a metal."], "structure": {"cell": {"a": 4.337}, "sites": [["Eu", "1a", 0, 0, 0], ["Pd", "3c", 0, 0.5, 0.5], ["B", "1b", 0.5, 0.5, 0.5]], "relaxed_in": "r²SCAN", "starting_structure": "a calculated one from the Materials Project"}, "values": {"plasma_frequency_eV": 2.98, "rms_fermi_velocity_1e5_m_per_s": 2.32, "resistivity_times_mean_free_path_1e-16_ohm_m2": 14.9}, "ground_state": {"method": "r²SCAN", "program": "dft", "energy_above_hull_meV_per_atom": 134, "magnetic_order": "antiferromagnetic"}, "notes_on_the_results": {"notes": ["On their own k-mesh, these sums have 1.04 states per eV and atom at the Fermi level.", "The remaining notes are on the crystal's structure and ground state.", "Another structure of this formula, one from OQMD in space group P4mm, lies 74 meV per atom below the crystal."]}, "run_times": {"this_property": ["r²SCAN single point with band energies, 8 runs (10 atoms, 512 k-points, spin-polarised): from 25 s (bands at 135 k-points) to 37 s (bands at 320 k-points) on 16 vCPUs (AMD EPYC), summing to 4.1 min.", "BoltzTraP2, band interpolation and Boltzmann transport, 4 runs (10 atoms, 24 bands): from 10 s (135 irreducible k-points) to 16 s (792 irreducible k-points) on 4 vCPUs (Intel Xeon), summing to 49 s.", "Together these used 69 vCPU-minutes."]}}